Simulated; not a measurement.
{"kind": "a ferroelectric domain wall's energy and its barrier to moving", "material": "Hf₀.₅Zr₀.₅O₂ (ordered, in planes that alternate along c)", "phase": "the polar orthorhombic phase (Pca2₁), with its long axis a, its polar and spacer layers of oxygen stacked along b, and its polar axis c. Its non-polar parent is taken as the cubic fluorite", "condition": "a bulk crystal strained across its polar axis, by −2% in both directions, with c relaxed, as in a film", "wall": "180° wall on (100), with the tetragonal pattern kept and the polar layers in register", "domains": "B is A under the operation (−a,b,−c) about a cation's site of the cubic fluorite. The tetragonal pattern is the oxygen columns' alternating shift along a.", "route": "As the wall moves, each oxygen stays within its own tetrahedron of cations.", "method": "Plane-wave PAW DFT at 0 K, with no applied field and no zero-point energy, in our DFT code, whose builds are named with the runs below. The main method is r²SCAN+rVV10, on whose forces the structures were relaxed. The periodic cell has 120 sites and two walls, and is 51 Å long. Its first two vectors are the single domain's, and its third was free, under that domain's own stress, so that the energies are enthalpies. The two domains were joined at a plane and relaxed, from 1 start. The learned potential PET-MAD then relaxed 15 shaken or shifted copies of one wall, and found no other low form that passed our tests. The step is a climbing elastic band of 7 images, on which one wall moves by 2.57 Å to its next like place, everywhere at once. PET-MAD relaxed 6 starting paths, and DFT 2 of them, with steps that the potential proposed. For those starts and steps, a rough term for long-range electric fields was added to the potential. All that was done again in r²SCAN and PBEsol, each from its own relaxed crystal. The values in LDA and HSE06 are single points on the main method's structures, stretched to each one's own lattice, which tend to agree better than separate relaxations would. Our DFT code's energies are on a 4×4×1 k-mesh through Γ, where the relaxations had it shifted, at a cutoff of 540 eV (510 in HSE06). Its search for lower electronic states was on for each of those points, which were closed shells, without spin. A real wall moves far more easily, by small nuclei and with the help of heat.", "numerical_checks": "In a few early wurtzites and PbTiO₃, VASP's wall energies and barriers on the same structures lay within 3% of these. In 19 walls a search three times as wide changed no energy by over 0.1%, and lowered no barrier by over 3.4 mJ/m² (7%). In short cells of 17 wurtzites and PbTiO₃ the RPA's wall energies lay 3 to 14% over r²SCAN's, and its barriers within 9%. In AgI, CuI and CuBr its energies were 25 to 290% higher, and its barriers up to 41%. In nine fluorites its energies lay within 3%, but for the Pbca wall's, which were about 10 mJ/m² (35 to 71%) lower, and its barriers were up to 54% higher. In longer cells GaN's values moved by under 1%, and the energy and barrier of PbTiO₃'s 90° wall by 1.5 and 11%.", "series": ["The 180° wall on (100), with the tetragonal pattern kept and the polar layers in register, moving so that each oxygen stays within its own tetrahedron of cations, in bulk Hf₀.₅Zr₀.₅O₂ (ordered, in planes that alternate along c) that is strained across its polar axis, changing the biaxial strain"], "lab_check": "No measured wall energy, barrier or binding energy was found for HfO₂ or ZrO₂, so these values are unchecked. Of the first twelve 180° walls calculated in Hf₀.₅Zr₀.₅O₂, the main method's lowest is the one that is locally Pbca, which is the one that has been imaged (PMC8814215). That is a weak test, since earlier calculations agree. A preprint's line scans find more La at two of HfO₂'s walls than in the domains (arXiv:2603.15041), and our mark, set beforehand, was that La paired with a vacancy binds by over 0.05 eV at more than half of the walls. It does so at four of the six that were calculated, one of them by only 0.07 eV, and the other two give no binding, since the vacancy hops. That too is weak, as it tests only a sign, and our rule for telling a hop was settled after those runs.", "doubts": ["Some of these results are doubtful; see the notes after them."], "wall_energy_mJ_per_m2": {"r²SCAN+rVV10": 293.5, "r²SCAN": 270.9, "PBEsol": 255.0, "LDA": 267.7, "HSE06": 242.2}, "barrier_to_one_step_mJ_per_m2": {"r²SCAN+rVV10": 77.0, "r²SCAN": 82.1, "PBEsol": 81.6, "LDA": 80.7, "HSE06": 77.1}, "agreement": "The methods agree on the sign of the wall's energy, and span 17% of the largest value. The methods agree on the sign of the barrier, and span 6% of the largest value.", "frame": "The wall lies in the xy plane, with the domain A above it and B below, and a step moves it upwards, so that B grows. From the non-polar parent, A's cations are shifted against its anions towards +x, and B's towards −x, and at a 90° wall both towards +z as well. A row is a line of atoms along x.", "in_r²SCAN+rVV10": {"single_domain": {"lattice_Å": {"a": 5.146, "b": 4.938, "c": 5.132}, "tensile_stress_GPa": {"a": -10.6, "b": -10.0, "c": 0.0}, "change_of_polarisation_as_the_wall_passes_by_Berry_phases_µC_per_cm2": 120.7}, "expansion_across_the_wall_pm": 0, "offset_of_A's_cation_lattice_from_B's_along_x_and_y_pm": [42, 30], "rows_across_the_wall": {"columns": "element, height above the wall (Å), shift along x (Å) from the middle of its four cations in the cubic parent", "rows": ["O -7.7 0.593", "O -7.7 0.006", "O -5.1 0.576", "O -5.1 0.008", "O -2.6 0.490", "O -2.6 0.005", "O 0.0 0.001", "O 0.0 0.000", "O 2.6 -0.489", "O 2.6 -0.005", "O 5.1 -0.576", "O 5.1 -0.008", "O 7.7 -0.593", "O 7.7 -0.006"]}, "bonds_and_charges": {"about": "An ion's neighbours are the counter-ions within 1.27 times the mean of its three shortest bonds.", "in_a_domain": {"O": {"least_and_most_Bader_charge": [-1.36, -1.34]}, "Hf": {"ions_by_number_of_neighbours": {"7": 2}, "shortest_mean_longest_bond_Å": [2.013, 2.126, 2.202], "least_and_most_Bader_charge": [2.72, 2.72]}, "Zr": {"ions_by_number_of_neighbours": {"7": 2}, "shortest_mean_longest_bond_Å": [2.014, 2.142, 2.22], "least_and_most_Bader_charge": [2.69, 2.69]}}, "within_2.9_Å_of_the_wall": {"O": {"least_and_most_Bader_charge": [-1.37, -1.34]}, "Hf": {"ions_by_number_of_neighbours": {"7": 2}, "shortest_mean_longest_bond_Å": [2.012, 2.124, 2.197], "least_and_most_Bader_charge": [2.72, 2.72]}, "Zr": {"ions_by_number_of_neighbours": {"7": 2}, "shortest_mean_longest_bond_Å": [2.03, 2.132, 2.263], "least_and_most_Bader_charge": [2.69, 2.69]}}, "the_same_at_the_top_of_the_step": {"Hf": {"ions_by_number_of_neighbours": {"7": 2, "8": 1}, "shortest_mean_longest_bond_Å": [2.019, 2.149, 2.28], "least_and_most_Bader_charge": [2.73, 2.74]}, "Zr": {"ions_by_number_of_neighbours": {"6": 1, "7": 2}, "shortest_mean_longest_bond_Å": [2.004, 2.121, 2.238], "least_and_most_Bader_charge": [2.68, 2.69]}, "O": {"least_and_most_Bader_charge": [-1.36, -1.33]}}}, "step": {"wall's_area_in_the_cell_Å2": 25.3, "images'_energies_meV": [0, 12, 50, 101, 122, 103, 53, 13, 0], "share_of_the_step's_dipole_by_formal_charges": [0.0, 0.03, 0.13, 0.29, 0.5, 0.7, 0.86, 0.96, 1.0], "furthest_move": "O, by 0.73 Å", "order": "The cell's 2 moving rows go one after another."}}, "in_r²SCAN": {"lattice_Å": {"a": 5.16, "b": 4.95, "c": 5.144}, "tensile_stress_GPa": {"a": -10.2, "b": -9.9, "c": 0.0}, "change_of_polarisation_as_the_wall_passes_by_Berry_phases_µC_per_cm2": 117.6}, "in_PBEsol": {"lattice_Å": {"a": 5.137, "b": 4.933, "c": 5.126}, "tensile_stress_GPa": {"a": -10.1, "b": -9.5, "c": 0.0}, "change_of_polarisation_as_the_wall_passes_by_Berry_phases_µC_per_cm2": 121.3}, "band_edges": {"about": "On the k-mesh, with the potentials lined up in the middles of the domains.", "r²SCAN+rVV10": {"gap_of_a_single_domain_eV": 4.525, "gap_of_the_cell_with_walls_eV": 4.189, "shifts_of_its_valence_and_conduction_edges_eV": [0.17, -0.16]}, "HSE06": {"gap_of_a_single_domain_eV": 5.646, "gap_of_the_cell_with_walls_eV": 5.318, "shifts_of_its_valence_and_conduction_edges_eV": [0.18, -0.15]}}, "structure_in_r²SCAN+rVV10": {"about": "The atoms within 5.5 Å of the plane where the domains were joined, in Å.", "cell": [[5.132, 0.0, 0.0], [0.0, 4.938, 0.0], [0.232, 0.013, 51.461]], "atoms": ["O 1.091 3.773 -5.219", "O 3.677 3.760 -5.073", "O 1.658 1.454 -4.544", "Hf -0.186 2.406 -4.022", "Zr 2.375 -0.228 -3.693", "O 1.095 3.348 -2.658", "O 3.685 3.347 -2.479", "O 1.549 0.782 -2.038", "O 4.200 0.762 -3.130", "Hf -0.153 -0.255 -1.439", "Zr 2.371 2.398 -1.127", "O 1.262 3.828 -0.090", "O 3.868 3.580 0.091", "O 1.316 1.394 0.478", "O 3.816 1.076 -0.476", "Hf 0.151 2.723 1.439", "Zr 2.759 0.070 1.128", "O 1.445 4.059 2.480", "O 4.035 4.058 2.659", "O 0.930 1.706 3.131", "O 3.582 1.686 2.040", "Hf 0.185 0.062 4.023", "Zr 2.755 2.696 3.694", "O 1.453 3.646 5.074", "O 4.039 3.633 5.220", "O 3.473 1.014 4.545"]}, "notes_on_the_results": {"doubts": ["In r²SCAN+rVV10: The cell's two walls aren't alike, so the energy rests on their mean, while the step is one's."]}, "run_times": ["r²SCAN+rVV10 relaxation of the unit cell in our DFT code, with starts or steps proposed by the learned potential PET-MAD, and its Berry phases, 2 runs (12 atoms): 55 to 97 s each on 8 vCPUs (AMD EPYC).", "r²SCAN+rVV10 relaxations and elastic bands of a clean wall in our DFT code, with starts or steps proposed by the learned potential PET-MAD and a rough term for long-range fields (120 atoms): 4,571 s on 16 vCPUs (AMD EPYC).", "r²SCAN+rVV10 single points in our DFT code, with a search for lower electronic states (120 atoms): 741 s on 16 vCPUs (Intel Xeon).", "LDA relaxation of the unit cell in our DFT code, with starts or steps proposed by the learned potential PET-MAD, and its Berry phases, 2 runs (12 atoms): 55 to 111 s each on 8 vCPUs (AMD EPYC).", "LDA single points in our DFT code, with a search for lower electronic states (120 atoms): 502 s on 16 vCPUs (Intel Xeon).", "HSE06 relaxation of the unit cell in our DFT code, with starts or steps proposed by the learned potential PET-MAD, 2 runs (12 atoms): 60 to 75 s each on 8 vCPUs (AMD EPYC).", "HSE06 single points in our DFT code, with a search for lower electronic states (120 atoms): 110 s on one H200.", "r²SCAN relaxation of the unit cell in our DFT code, with starts or steps proposed by the learned potential PET-MAD, and its Berry phases, 2 runs (12 atoms): 61 to 68 s each on 8 vCPUs (AMD EPYC).", "r²SCAN relaxations and elastic bands of a clean wall in our DFT code, with starts or steps proposed by the learned potential PET-MAD and a rough term for long-range fields (120 atoms): 4,244 s on 16 vCPUs (AMD EPYC).", "r²SCAN single points in our DFT code, with a search for lower electronic states (120 atoms): 644 s on 16 vCPUs (AMD EPYC).", "PBEsol relaxation of the unit cell in our DFT code, with starts or steps proposed by the learned potential PET-MAD, and its Berry phases, 2 runs (12 atoms): 62 to 100 s each on 8 vCPUs (AMD EPYC).", "PBEsol relaxations and elastic bands of a clean wall in our DFT code, with starts or steps proposed by the learned potential PET-MAD and a rough term for long-range fields (120 atoms): 3,013 s on 16 vCPUs (Intel Xeon).", "PBEsol elastic band in our DFT code, repeated with more images, with starts or steps proposed by the learned potential PET-MAD (120 atoms): 1,738 s on 16 vCPUs (AMD EPYC).", "PBEsol single points in our DFT code, with a search for lower electronic states (120 atoms): 318 s on 16 vCPUs (Intel Xeon)."]}